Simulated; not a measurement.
{"formula": "HfGeO4", "space_group": "I4_1/a", "property": "the elastic constants, and the bulk, shear and Young's moduli, in a hybrid", "method": {"name": "small strains in a hybrid, starting from the crystal as relaxed in HSEsol", "program": "dft", "run_in": "HSEsol", "as_run": ["The DFT code strained the relaxed crystal in HSEsol. Its stresses are corrected for a coarse k-mesh by runs of r²SCAN."], "in_general": "The crystal is strained slightly along each independent direction, in the hybrid that relaxed it and its own magnetic order. Each cell's atoms are relaxed on a coarse k-mesh, and r²SCAN's change of stress on a fine one corrects for that, except in a magnetic or correlated insulator, or where a strain nearly closes r²SCAN's gap. The moduli are Hill's means at 0 K. The DFT code relaxes the crystal and each strained cell's atoms, and gives the stresses. Our own scripts combine them and fit the constants."}, "notes": ["The DFT code strained the relaxed crystal in HSEsol. Its stresses are corrected for a coarse k-mesh by runs of r²SCAN."], "values": {"bulk_modulus_in_GPa": 253, "shear_modulus_in_GPa": 111, "Young's_modulus_in_GPa": 290}, "structure": {"origin_choice": 2, "cell": {"a": 4.821, "c": 10.41}, "sites": [["Hf", "4a", 0, 0.25, 0.125], ["Ge", "4b", 0, 0.25, 0.625], ["O", "16f", 0.1722, 0.0177, 0.2925]], "relaxed_in": "HSEsol", "starting_structure": "a measured one from the Crystallography Open Database"}, "notes_on_the_results": {"notes": ["Elastic constants in GPa (atoms relaxed under strains of about 1%, x along a and y in the plane of a and b): C₁₁ = 465, C₁₂ = 194, C₁₃ = 153, C₃₃ = 372, C₄₄ = 91.2, C₆₆ = 117, C₁₆ = 27.4.", "A polycrystal, by Hill's mean: bulk modulus 253 GPa, shear modulus 111 GPa, Young's modulus 290 GPa, Poisson's ratio 0.31.", "Held at the hybrid's lattice and not its own, and with its atoms relaxed, r²SCAN gives a bulk modulus of 265 GPa and a shear modulus of 110 GPa."]}, "run_times": {"this_calculation": ["r²SCAN relaxation in a fixed cell for the elastic constants (12 atoms, 144 k-points, 3 steps): 13 s on 4 vCPUs (AMD EPYC).", "r²SCAN relaxation in a fixed cell for the elastic constants, 4 runs (12 atoms, 144 k-points): from 6 s (4 steps) to 23 s (5 steps) on 16 vCPUs, summing to 54 s.", "HSEsol relaxation in a fixed cell for the elastic constants, 4 runs (12 atoms, 32 k-points): from 52 s (3 steps) to 4.0 min (5 steps) on 16 vCPUs, summing to 9.1 min.", "r²SCAN single point for the elastic constants, 8 runs (12 atoms): from 7 s (32 k-points) to 14 s (144 k-points) on 4 vCPUs (AMD EPYC), summing to 81 s.", "Together these used 2.8 vCPU-hours."]}}